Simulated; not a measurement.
{"title": "Mg in place of Ga, by its depth in H-covered GaP(001)-2×2", "sort": "surface segregation", "process": "epitaxy on GaP from the vapour, or its doping, pretreatment or contamination", "equation": "Mg (deep) + Ga (shallow) → Mg (shallow) + Ga (deep)", "surface": "H-covered GaP(001)-2×2: rows of P dimers. One atom of each dimer bears H.", "series": [{"series": "surface segregation, as the dopant changes (its sublattice: cation sites; crystal: GaP; face: (001)-2×2; cover: H)", "what_changes": "the dopant", "here": "Mg"}, {"series": "surface segregation, as the crystal changes (dopant: Mg; its sublattice: cation sites; face: (001)-2×2; cover: H)", "what_changes": "the crystal", "here": "GaP"}], "method": {"slab": "The slab has 15 atomic layers, and was built at the bulk's r²SCAN+rVV10 lattice constants. Its lowest two layers are held, as is the underside's ending of H on three dangling bonds in four. The top's reconstruction and cover were chosen, and weren't tested against others. The dopant was relaxed from the lattice's sites. No other form, such as an interstitial, was searched for. For this record DFT relaxed all but the 28 held atoms of the slab's 136 (Ga₅₅MgP₆₄H₁₆), in a periodic cell of 10.87 by 10.87 Å at 90° (1.18 nm²) that is 32.5 Å high.", "dft": "Plane-wave PAW DFT in our DFT code, with a cutoff of 510 eV (around which the plane waves fade out), a 2×2 mesh of k-points shifted from Γ by 0.5 and 0.5 of a step, Gaussian smearing of 0.02 eV and a dipole correction. Structures were converged on r²SCAN+rVV10's own forces, to 0.03 eV/Å unless a doubt says otherwise, by our optimiser, in which a learned potential only chooses the next point. Each energy is then a single point with a search for lower electronic states, magnetic ones included. The values in HSE06-D3(BJ), rev-vdW-DF2 and RPBE are such single points on r²SCAN+rVV10's structures, and not those methods' own minima or saddles. RPBE has no dispersion term, so can put a state that dispersion binds, as it does a large adsorbed molecule, far too high.", "search": "Each slab was relaxed by DFT from the built lattice, with no search for rebuilt forms, so a lower form may exist.", "warnings": "The optimiser's points go through the program's interface for dynamics, which can warn of a trajectory's energy whenever the search jumps to an unrelated structure. A real change of electronic state at a given structure shows against its single point, and is then listed as a doubt."}, "known_errors": ["This sort of step missed our check against measurements. Against 6 measured segregation enthalpies on Si(001) and Ge(001), r²SCAN+rVV10 was off by 0.29 eV on average (53% of their mean size), and too low in 4. On the same structures the error was 0.30 eV (53%) in HSE06-D3(BJ), 0.26 eV (47%) in rev-vdW-DF2, 0.28 eV (51%) in RPBE. Of 9 differences over 0.3 eV between those cases, r²SCAN+rVV10 had the right sign in 8, and was off by 0.39 eV (72%) on average. The references are all one laboratory's, from growth that may not have reached equilibrium, and no compound was checked.", "On our structures, mostly of non-metals, VASP's single points repeated 133 of r²SCAN+rVV10's barriers to 0.008 eV on average (1% of their mean size), and 159 reaction energies to 0.012 eV (1%). A finer k-mesh moved such values by under 0.01 eV on average (under 1%), and by 0.17 eV at most.", "Segregation energies can depend more on the k-mesh than that average, where the dopant gives a carrier. A dopant can also give its carrier to the surface's own states, and its energy then needn't have levelled off by the deep reference's layer.", "Energies are electronic ones, extrapolated to no smearing, with no zero-point, thermal or entropy terms and no spin–orbit coupling. They hold for this slab and coverage, and the slab's size wasn't varied for this case."], "values": [{"quantity": "segregation energy to the second atomic layer", "definition": "The neutral slab's energy with the Mg atom there, less that with it in the tenth atomic layer, so it's negative where the shallower site is favoured. There is one Mg atom to 118 Å² of the face, so neither state is the dilute bulk's. Where a layer has several such sites, the lowest counts.", "eV": {"r²SCAN+rVV10": -0.5, "HSE06-D3(BJ)": -0.55, "rev-vdW-DF2": -0.46, "RPBE": -0.47}, "agreement": "The slab's 3 methods with dispersion agree on the sign, and span 0.09 eV, or 18% of r²SCAN+rVV10's value. RPBE, without dispersion, has the same sign as r²SCAN+rVV10."}, {"quantity": "segregation energy to the fourth atomic layer", "definition": "As for the value before, at this site.", "eV": {"r²SCAN+rVV10": -0.4, "HSE06-D3(BJ)": -0.42, "rev-vdW-DF2": -0.38, "RPBE": -0.42}, "agreement": "The slab's 3 methods with dispersion agree on the sign, and span 0.04 eV, or 10% of r²SCAN+rVV10's value. RPBE, without dispersion, has the same sign as r²SCAN+rVV10."}, {"quantity": "segregation energy to the sixth atomic layer", "definition": "As for the value before, at this site.", "eV": {"r²SCAN+rVV10": 0.01, "HSE06-D3(BJ)": 0.01, "rev-vdW-DF2": -0.01, "RPBE": -0.02}, "agreement": "The slab's 3 methods with dispersion lie on both sides of zero, and span 0.02 eV."}, {"quantity": "segregation energy to the eighth atomic layer", "definition": "As for the value before, at this site.", "eV": {"r²SCAN+rVV10": -0.06, "HSE06-D3(BJ)": -0.06, "rev-vdW-DF2": -0.07, "RPBE": -0.07}, "agreement": "The slab's 3 methods with dispersion agree on the sign, and span 0.01 eV. RPBE, without dispersion, has the same sign as r²SCAN+rVV10."}], "notes": ["In HSE06-D3(BJ) the total moment of 5 of the states doesn't fit the number of electrons, since levels are partly filled over the k-points. A state with a gap may lie lower in that method."], "states": {"about": "All of these are r²SCAN+rVV10's, unless a key names another method. An atom's number is its place in the cell, and a bonded neighbour is any atom within about 1.3 times the sum of the covalent radii, which at a saddle can be a mere contact. Bader's charges are left out where their basins were doubtful, and on a slab with covalent bonds between like atoms, where their signs can mislead. Löwdin's are on another scale, and are too positive by the electrons that their orbitals miss, as their mean shows. A slab's gap and edges are those of the whole thin slab at its k-points, surface states and underside included, so they aren't the material's own. Those points omit Γ, so they can overstate even the slab's gap, and serve only to compare states. The dipole is the whole cell's, and is positive where its positive end is on top.", "each": [{"state": "Mg in the second atomic layer", "formula": "Ga₅₅MgP₆₄H₁₆", "forms_relaxed_by_dft": 1, "bonded_neighbours_Å": {"Mg12": "P19 2.50, P18 2.53, P1 2.57, P4 2.59"}, "loewdin_charges_e": {"Mg12": 1.42, "mean of all atoms": 0.03}, "gap_eV": {"r²SCAN+rVV10": 0.0, "HSE06-D3(BJ)": 0.0}, "dipole_e_Å": -0.21, "positions_Å": "P1 3.34 1.86 26.26; P4 6.19 4.92 25.94; Mg12 5.31 2.74 24.86; P18 6.89 1.35 23.46; P19 4.16 4.08 23.08"}, {"state": "Mg in the fourth atomic layer", "formula": "Ga₅₅MgP₆₄H₁₆", "forms_relaxed_by_dft": 2, "bonded_neighbours_Å": {"Mg28": "P36 2.49, P34 2.50, P20 2.53, P18 2.53"}, "loewdin_charges_e": {"Mg28": 1.44, "mean of all atoms": 0.03}, "gap_eV": {"r²SCAN+rVV10": 0.0, "HSE06-D3(BJ)": 0.0}, "dipole_e_Å": -0.24, "positions_Å": "P18 6.76 1.33 23.62; P20 9.62 4.19 23.62; Mg28 8.18 2.77 22.10; P34 9.53 1.42 20.49; P36 6.85 4.10 20.47"}, {"state": "Mg in the sixth atomic layer", "formula": "Ga₅₅MgP₆₄H₁₆", "forms_relaxed_by_dft": 1, "bonded_neighbours_Å": {"Mg44": "P50 2.45, P51 2.47, P36 2.47, P33 2.47"}, "loewdin_charges_e": {"Mg44": 1.44, "mean of all atoms": 0.03}, "gap_eV": {"r²SCAN+rVV10": 0.0, "HSE06-D3(BJ)": 0.0}, "dipole_e_Å": -0.3, "positions_Å": "P33 4.12 1.26 20.63; P36 6.96 4.11 20.61; Mg44 5.50 2.72 19.19; P50 6.88 1.35 17.71; P51 4.05 4.18 17.82"}, {"state": "Mg in the eighth atomic layer", "formula": "Ga₅₅MgP₆₄H₁₆", "forms_relaxed_by_dft": 2, "bonded_neighbours_Å": {"Mg62": "P68 2.46, P69 2.47, P51 2.48, P54 2.48"}, "loewdin_charges_e": {"Mg62": 1.44, "mean of all atoms": 0.03}, "gap_eV": {"r²SCAN+rVV10": 0.0, "HSE06-D3(BJ)": 0.0}, "dipole_e_Å": -0.3, "positions_Å": "P51 4.05 4.05 17.97; P54 6.89 6.89 17.96; Mg62 5.47 5.47 16.51; P68 6.87 4.07 15.04; P69 4.07 6.87 15.05"}, {"state": "Mg in the tenth atomic layer", "formula": "Ga₅₅MgP₆₄H₁₆", "forms_relaxed_by_dft": 1, "bonded_neighbours_Å": {"Mg76": "P83 2.45, P82 2.46, P65 2.46, P68 2.47"}, "loewdin_charges_e": {"Mg76": 1.44, "mean of all atoms": 0.03}, "gap_eV": {"r²SCAN+rVV10": 0.0, "HSE06-D3(BJ)": 0.0}, "dipole_e_Å": -0.29, "positions_Å": "P65 4.03 1.34 15.18; P68 6.87 4.18 15.18; Mg76 5.47 2.74 13.75; P82 6.88 1.33 12.31; P83 4.07 4.17 12.33"}]}, "run_times": ["r²SCAN+rVV10 relaxation in our DFT code, with the learned potential PET-MAD choosing the steps, 7 runs (136 atoms): 435 to 1,655 s each on 16 vCPUs (AMD EPYC, Intel Xeon).", "r²SCAN+rVV10 single point in our DFT code, with a search for lower electronic states, 7 runs (136 atoms): 259 to 532 s each on 16 vCPUs (AMD EPYC, AMD EPYC 9755, Intel Xeon).", "rev-vdW-DF2 single point in our DFT code, with a search for lower electronic states, 5 runs (136 atoms): 244 to 372 s each on 16 vCPUs (AMD EPYC, AMD EPYC 9755, Intel Xeon).", "RPBE single point in our DFT code, with a search for lower electronic states, 5 runs (136 atoms): 194 to 377 s each on 16 vCPUs (AMD EPYC, Intel Xeon).", "HSE06-D3(BJ) single point in our DFT code, with a search for lower electronic states, 5 runs (136 atoms): 864 to 1,195 s each on 32 vCPUs (AMD EPYC 9755)."]}